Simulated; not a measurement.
{"fragment": "CH3CHOH", "formula": "C2H5O", "face": "Ru(0001)", "about": "Part of a network of reactions for the thermal atomic layer deposition of Ru on itself. The slab was cut from the crystal at rev-vdW-DF2's lattice (a = 2.711, c = 4.276 Å), and is 6.4 Å thick, with its lowest 50% of atoms held. In rev-vdW-DF2's tests of this slab with Cl, CO and an adatom, a finer k-mesh than the energies' moved an energy of adsorption by up to 0.01 eV (0.5%), a wider cell (where the site was the same) by 0.01 eV (0.6%), and more held layers by 0.07 eV (3.3%), where the percentages are of those energies' mean size.", "method": "Plane-wave PAW DFT. rev-vdW-DF2 made the structures and vibrations, from starts that learned potentials proposed, and r²SCAN+rVV10, optB88-vdW and RPBE are single points on those structures. optB88-vdW is close kin to rev-vdW-DF2, so their agreement shows little, and RPBE has no dispersion, so it binds large fragments too weakly. A star marks what is adsorbed. Each fragment is alone in its cell on a clean face, where a film that grows is crowded and rough. Energies are electronic, with no zero-point energy unless they say so. The slab is Ru64, with its lowest 32 atoms held, in a cell of 1.02 nm² by 22.5 Å, with a dipole correction. Its k-mesh is 2×2 shifted for structures and 3×3 shifted for energies, which are extrapolated from a Gaussian smearing of 0.2 eV. Each energy had a search for lower electronic states. rev-vdW-DF2's also tested for a magnet, and the other methods have spin only where it found one. Free molecules and solids were relaxed in rev-vdW-DF2 too, in cells and meshes of their own, and each method has one cutoff for them and the slab. Atoms count as bonded within 1.22 times the sum of their covalent radii plus 0.1 Å, and hollows of different stacking aren't told apart. Wavenumbers are with the slab held still, so by the reduced mass the stretch of a bond to one of its atoms is too low, by up to about half where that atom is much the lighter.", "search": "The learned potential PET-MAD relaxed 112 starts, which were made by docking it at random sites. It then tried 64 changes to the lowest. Another learned potential relaxed 144 more starts. DFT relaxed 5 of the proposed structures.", "known_errors": ["Against 9 binding energies of H, O and small molecules on Ru, Rh and Ir, derived from measurements, the mean absolute error was 0.33 eV (29% of the mean size) in rev-vdW-DF2, 0.49 (43%) in r²SCAN+rVV10, 0.33 (29%) in optB88-vdW and 0.29 (25%) in RPBE. In rev-vdW-DF2, all of them were too strong. RPBE's error is mostly that of NH₃ and two alkanes, which it binds too weakly or not at all. In rev-vdW-DF2, 7 differences between them of over 0.2 eV (0.61 on average) were 25% off, and 100% had the right sign. So rev-vdW-DF2 missed our pass mark (0.2 eV and 25%, with differences under 50% off and 85% right in sign). Trends between faces are barely tested. No measured case had a halogen, a precursor or a large ligand, or was on Mo or a compound.", "A random 75 early fragments were searched again, about three times as hard and from another seed. In rev-vdW-DF2 that found a state over 0.1 eV lower (3% of a mean formation energy) in 6 of them, by at most 0.8 eV. The larger ones among them had had about 50 to 65 starts on PET-MAD, where later ones have 112."], "formation_energy_eV": {"reaction": "2 CH4(g) + H2O(g) → CH3CHOH* + 2.5 H2(g)", "rev-vdW-DF2": 1.23, "r²SCAN+rVV10": 1.24, "optB88-vdW": 1.26, "RPBE": 2.47, "range": "1.24 eV, 80% of their mean size (0.03 eV without RPBE)", "signs": "agree"}, "in_rev-vdW-DF2": {"bonded": "C to 2 Ru; H to 1 Ru; O to 1 Ru", "bonds_to_the_slab_Å": {"C5–Ru(s)": [2.15, 2.46], "H6–Ru(s)": [1.95], "O7–Ru(s)": [2.23]}, "own_bonds_Å": {"C1–H2": 1.1, "C1–H3": 1.1, "C1–H4": 1.1, "C1–C5": 1.52, "C5–H6": 1.16, "C5–O7": 1.48, "O7–H8": 0.98}, "bader_charge_e": -0.23, "bader_charges_e": {"C1": 0.03, "H2": 0.01, "H3": 0.03, "H4": 0.01, "C5": 0.16, "H6": -0.02, "O7": -1.0, "H8": 0.55}, "work_function_eV": {"clean": 5.3, "with_it": 4.65}, "d_band_centre_of_the_bonded_atoms_when_clean_eV": -1.46, "largest_move_of_a_slab_atom_Å": 0.09, "wavenumbers_cm-1": "86 127 157 204 240 299 389 468 582 744 954 986 1013 1096 1208 1341 1371 1417 1425 2289 2913 2988 3014 3501", "poses_and_their_eV_above_it_on_the_structures_mesh": [["C to 2 Ru; H to 1 Ru; O to 1 Ru", 0.0], ["C to 1 Ru; O to 1 Ru", 0.05], ["C to 1 Ru; O to 1 Ru", 0.08]], "structure_Å": "C1 0.00 0.00 3.10; H2 -0.36 1.03 3.21; H3 -0.88 -0.64 2.97; H4 0.53 -0.30 4.02; C5 0.91 -0.13 1.89; H6 1.25 -1.24 1.92; O7 2.22 0.53 2.16; H8 2.03 1.46 2.41; Ru(s) 1.36 -1.66 0.02; Ru(s) 0.07 0.65 0.07; Ru(s) 2.76 0.71 0.00"}, "run_times": ["a search for a fragment's poses with the learned potential PET-MAD (72 atoms): 508 s on 16 vCPUs (AMD EPYC).", "relaxations with a learned potential, and not DFT (72 atoms): 15 s on one shared H100.", "rev-vdW-DF2 relaxation of a slab, 6 runs (64 to 72 atoms): 29 to 268 s each on 16 vCPUs (AMD EPYC).", "rev-vdW-DF2 single point on a slab, with a search for lower electronic states, 4 runs (64 to 72 atoms): 16 to 357 s each on 16 vCPUs (AMD EPYC).", "r²SCAN+rVV10 single point on a slab, with a search for lower electronic states, 2 runs (64 to 72 atoms): 130 to 179 s each on 16 vCPUs (AMD EPYC).", "optB88-vdW single point on a slab, with a search for lower electronic states, 2 runs (64 to 72 atoms): 32 to 59 s each on 16 vCPUs (AMD EPYC).", "RPBE single point on a slab, with a search for lower electronic states, 2 runs (64 to 72 atoms): 24 to 52 s each on 16 vCPUs (AMD EPYC).", "rev-vdW-DF2 force constants of an adsorbate by finite differences in the DFT code, 2 runs (72 atoms): 332 to 432 s each on 16 vCPUs (AMD EPYC)."]}